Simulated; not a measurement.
{"formula": "CuPaSe3", "space_group": "Cmcm", "property": "band gap", "method": {"name": "HSE06, without phonons or spin–orbit coupling, but for the values that name the coupling", "program": "dft", "known_error": "In our three tests on gaps that end in an empty f level, HSE06 without spin–orbit coupling lay 0 to 1.1 eV above the measured optical gap."}, "notes": ["HSE06's band edges were sought on its k-mesh, at points where the ground state's bands lie at or near their edges, and where its own levels pointed to a narrower gap. So a place that symmetry doesn't fix is usually taken from those bands, and is only rough.", "The change that spin–orbit coupling makes to the gap is from HSE06 made self-consistent with it.", "Coordinates of k are in the reciprocal axes of the conventional cell.", "The remaining notes are on the crystal's structure and ground state.", "Few compounds of Pa have been made, so a missing competing phase is likelier than usual.", "r²SCAN puts Cu's and Ag's filled d levels too high, so such a compound's gap is typically 0.6 to 1.1 eV too narrow, and can close."], "caution": "Some of these results are doubtful; see the notes after them.", "values": {"band_gap_eV": 0.57, "gap_type": "indirect", "valence_top_at": "Γ", "conduction_bottom_at": "near k = (0.53, 0, 0.38)", "least_direct_gap_eV": 0.7, "least_direct_gap_at": "Γ", "band_gap_with_spin_orbit_eV": 0.36, "least_direct_gap_with_spin_orbit_eV": 0.49}, "structure": {"cell": {"a": 3.925, "b": 13.084, "c": 9.023}, "sites": [["Cu", "4c", 0, 0.0203, 0.25], ["Pa", "4c", 0, 0.7621, 0.25], ["Se", "4c", 0, 0.4169, 0.25], ["Se", "8f", 0, 0.1568, 0.0691]], "relaxed_in": "r²SCAN", "starting_structure": "a calculated one from the Alexandria database"}, "ground_state": {"method": "r²SCAN", "program": "dft", "energy_above_hull_meV_per_atom": 0, "band_gap_eV": 0.0, "band_gap_with_spin_orbit_eV": 0.0, "magnetic_order": "none"}, "notes_on_the_results": {"notes": ["The structure was relaxed as a metal's, since r²SCAN leaves it no gap.", "In so narrow a gap the coupling may have inverted the bands, which this calculation doesn't check.", "The remaining notes are on the crystal's structure and ground state.", "Spin–orbit coupling takes the ground state's density of states at the Fermi level from 0.06 to 0.11 per eV per atom."]}, "run_times": {"this_property": ["HSE06 single point with band energies, 4 runs (10 atoms): from 2.1 min (45 k-points, bands at 8 k-points) to 5.8 min (81 k-points, bands at 8 k-points) on 16 vCPUs, summing to 14 min.", "HSE06 single point, 2 runs (10 atoms): 40 s (45 k-points) and 2.1 min (81 k-points) on 16 vCPUs (Intel Xeon).", "HSE06+SOC single point with band energies, 2 runs (10 atoms, 45 k-points): 5.6 min (bands at 2 k-points) and 7.9 min (bands at 5 k-points) on 32 vCPUs (Intel Xeon).", "Together these used 12 vCPU-hours."]}}